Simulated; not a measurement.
{"formula": "Cs2WSe4", "space_group": "Pnma", "property": "spin–orbit splittings at the band edges", "method": {"name": "r²SCAN with spin–orbit coupling", "program": "dft", "known_error": "In our tests on 11 semiconductors with no atom heavier than tellurium, r²SCAN's split-off energies were typically 5% under the measured ones (in Carrier and Wei, arXiv:cond-mat/0403409), while its gaps are usually too narrow, and its spin splittings have had only one test against measurement (Sakano et al., arXiv:1205.3005)."}, "notes": ["The bands, and so the gap, were made self-consistent with spin–orbit coupling, with no atom moved.", "The crystal has an inversion, which with time reversal keeps every level twofold, so no band's spins are split.", "The remaining notes are on the crystal's structure and ground state.", "The gap in r²SCAN+rVV10 is typically 20 to 30% too narrow, by our tests."], "caution": "Some of these results are doubtful; see the notes after them.", "structure": {"cell": {"a": 10.355, "b": 7.457, "c": 13.093}, "sites": [["Cs", "4c", 0.041, 0.25, 0.1624], ["Cs", "4c", 0.3403, 0.25, 0.8954], ["W", "4c", 0.249, 0.25, 0.5789], ["Se", "4c", 0.2087, 0.25, 0.405], ["Se", "4c", 0.4701, 0.25, 0.6114], ["Se", "8d", 0.1555, 0.5014, 0.6509]], "relaxed_in": "r²SCAN+rVV10", "starting_structure": "a calculated one from the Open Quantum Materials Database"}, "values": {"r²SCAN_gap_without_the_coupling_eV": 1.8, "r²SCAN_gap_with_the_coupling_eV": 1.77, "valence_top_at": "Γ", "conduction_bottom_at": "Γ", "valence_spin_splitting_meV": 0, "valence_spin_splitting_coefficient_α_eV_Å": 0, "conduction_spin_splitting_meV": 0, "conduction_spin_splitting_coefficient_α_eV_Å": 0}, "ground_state": {"method": "r²SCAN+rVV10", "program": "dft", "energy_above_hull_meV_per_atom": 0, "magnetic_order": "none"}, "notes_on_the_results": {"notes": ["Without the coupling, the valence edge at Γ has three levels within 72 meV. With it, the second pair of levels there lies 63 meV lower than the first, and the third 124 meV lower. The closest fit to one threefold level has a split-off energy of 78 meV. That doesn't count as a value, since without the coupling another level lies only 67 meV beyond them, and may be among those pairs.", "Without the coupling, the conduction edge isn't a threefold level that lies clear of the other bands, so it gets no split-off energy."]}, "run_times": {"this_property": ["r²SCAN single point, 2 runs (28 atoms): 21 s (12 k-points) and 43 s (54 k-points) on 4 vCPUs (Intel Xeon 6975P-C).", "r²SCAN single point with band energies, 2 runs (28 atoms, 12 k-points): 28 s (bands at 9 k-points) and 77 s (bands at 27 k-points) on 4 vCPUs.", "r²SCAN+SOC single point with band energies (28 atoms, 12 k-points, with a search for the band edges over many further k-points): 53 s on 16 vCPUs (AMD EPYC).", "Together these used 25 vCPU-minutes."]}}